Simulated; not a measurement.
{"material": "amorphous SiO₂/largely crystalline HfO₂ with an oxide layer of 50% Sc and 50% Tc", "family": "dipole layers between amorphous silica and largely crystalline hafnia", "design": {"dopant": "Sc", "codopant": "Tc", "share": 50}, "added_cations_1e14_per_cm2": {"Sc": 3.63, "Tc": 3.63}, "method": "Learned potentials made this structure. NEP89 quenched the two films, and PET-MAD relaxed them, and then, with every mass set to 25 u, melted the middle of the stack at 5000 K, held it at 3200 K for 4.5 ps, cooled it to 1400 K in 9 ps and then to 100 K, and relaxed it. r²SCAN at 500 eV (PAW, Γ point, dipole correction) then relaxed it for up to 12 steps, towards 0.12 eV/Å. Atoms tagged 0 stayed where the potentials put them, and those tagged 2 moved as one body. The undoped stacks' and crystalline oxides' values were calculated beforehand in the DFT code, with the same PAW files. A threshold shift is the vacuum step of a blank, which is the same stack with a layer of HfO₂, less this stack's. In trials with Tc alone, no chain of bonds joined the silica to the hafnia in 8 of 11 cells. The shift of such a cell is that of two separate faces with the oxide between them, and not of a bonded gate stack.", "check_against_measurements": "This method missed its check: for six elements, differences between mean shifts were 0.32 V off, where 0.25 was allowed and predicting no change gives 0.44. That supports a large change's direction, and not its size. The other quantities are unchecked. Measured with Sc alone, in other stacks: −0.05 V for a whole film of its oxide, with fixed charge taken out (Adachi et al., ECS Transactions 11(4), 157, 2007). No measured shift was compared for Tc.", "limits": "There is no silicon channel, gate metal or fixed charge, and the layer was put at the interface by hand. The potentials have no explicit long-range electrostatics. PET-MAD's energies favour large dipoles more than r²SCAN's do, so it probably exaggerates differences between layers. The slab's free faces can set its gap. The melt's height is fixed by an assumed volume for each oxide, which the added thickness mostly repeats.", "note": "This is one small glass. Its step scatters from glass to glass by 0.6 to 1.2 V, depending on the layer, so only the mean of many is a prediction. A state's shares are as the DFT code divides it among the atoms, and another division would give other shares.", "zero_of_the_shifts": "The blank only adds HfO₂ to HfO₂, which should shift nothing, yet its vacuum step lies 0.26 ± 0.05 V from that of the stack with no layer, for an unknown cause. So the zero of these shifts is unsure by about that much, and those from the blank were mostly more negative than the measured ones. This layer's mean shift is negative from the blank and positive from the stack with no layer, so the calculation doesn't show which way it moves a threshold.", "threshold_shift_of_all_cells_V": {"mean": -0.241, "standard_error": 0.084, "cells": 105, "mean_from_the_stack_with_no_layer": 0.039}, "left_out_of_the_mean_because": "the gap was under 0.2 eV", "r2SCAN": {"vacuum_step_hafnia_less_silica_eV": -1.153, "slab_gap_eV": 0.046, "highest_filled_state_shares": {"O": 0.95, "Si": 0.0, "Hf": 0.04, "Sc": 0.0, "Tc": 0.0}, "lowest_empty_state_shares": {"O": 0.49, "Si": 0.01, "Hf": 0.01, "Sc": 0.0, "Tc": 0.48}, "threshold_shift_V": -0.701, "largest_force_left_eV_per_angstrom": 0.721, "dopants": {"Sc": {"effective_coordination_number": 5.09, "oxygen_bond_angstrom": 2.093, "share_of_its_oxygens_on_Si": 0.37, "share_of_its_oxygens_on_Hf": 0.42}, "Tc": {"effective_coordination_number": 3.89, "oxygen_bond_angstrom": 1.73, "share_of_its_oxygens_on_Si": 0.19, "share_of_its_oxygens_on_Hf": 0.31}}, "Si_O_Si_bridges": 41, "oxygens_on_one_Si": 14, "O_O_bonds": 0}, "structure_from_the_learned_potentials": {"cell_angstrom": [10.5, 10.5, 31.0], "elements": "O O O O O O O O O O Si O O Si O Si O Si Si Si O O Si O Si Si O O O O O O O O O Si Si Si Si O O O O Si Si Si Si O O O O O O Si O Si Si Si O Si Si O O O Si O O O O O O O Hf O O Hf O O O Hf Hf O Hf O Hf Hf Hf Hf O Hf O O Hf O O O Hf Hf Hf O O O O O O O O O O O O Hf Hf O Hf Hf O O O Hf O O Hf O O O O O Hf O O O O O O Hf O O Hf O O O O Hf O O O Sc O O O O Tc O Tc O O O Sc O O O Sc O O Sc O O Tc O Tc O", "tags": "0000001010011001100101110011100000010111111100110101001010111010101111111112112222111122112121221122222111122212112212111111212121221221221122221111111111111111111111111111", "positions_angstrom": [[5.554, 1.892, 6.47], [6.562, 4.452, 5.962], [10.26, 9.547, 7.907], [0.335, 1.472, 9.026], [4.855, 10.169, 7.834], [3.696, 0.195, 5.494], [9.954, 4.892, 10.626], [0.95, 10.071, 5.58], [8.838, 7.757, 12.614], [6.982, 8.707, 7.935], [5.445, 3.518, 6.764], [6.362, 6.019, 17.071], [4.429, 0.436, 11.656], [2.313, 3.588, 6.398], [0.058, 5.784, 8.173], [1.298, 8.339, 10.934], [4.513, 3.182, 10.881], [0.138, 5.9, 6.558], [1.889, 1.726, 8.63], [4.719, 4.78, 11.104], [4.656, 7.613, 8.74], [2.796, 8.49, 10.36], [0.099, 4.887, 14.897], [8.769, 10.412, 9.713], [2.177, 0.62, 5.954], [10.296, 10.442, 9.236], [7.931, 3.644, 9.784], [0.643, 9.697, 10.392], [9.578, 2.32, 11.421], [8.821, 9.131, 5.877], [3.919, 3.954, 6.306], [5.776, 3.847, 8.354], [0.394, 7.495, 6.209], [2.238, 0.575, 7.562], [6.264, 9.827, 5.694], [5.379, 9.596, 11.611], [7.304, 8.705, 6.322], [3.659, 1.851, 11.316], [10.082, 6.233, 9.687], [1.034, 3.706, 14.186], [8.874, 7.282, 9.854], [6.869, 4.211, 19.517], [3.638, 5.842, 10.488], [3.978, 7.409, 10.277], [7.601, 5.665, 6.404], [6.919, 4.729, 9.158], [9.59, 1.227, 12.617], [4.831, 8.038, 11.548], [7.612, 5.646, 8.026], [0.901, 6.953, 10.252], [9.173, 5.46, 5.958], [0.605, 1.234, 13.207], [2.057, 3.175, 7.945], [10.387, 9.056, 6.365], [2.886, 2.342, 12.696], [5.102, 0.3, 6.35], [4.936, 4.04, 13.944], [5.566, 8.991, 8.7], [8.08, 4.109, 12.445], [1.666, 2.29, 13.774], [8.897, 3.762, 11.088], [7.103, 7.134, 5.867], [5.044, 0.373, 15.286], [1.957, 2.213, 5.531], [10.273, 7.646, 13.436], [1.336, 4.87, 6.048], [6.095, 9.584, 10.109], [1.794, 9.455, 16.362], [4.589, 5.003, 12.713], [1.032, 8.205, 12.527], [2.738, 1.582, 10.011], [9.174, 10.225, 12.298], [5.168, 2.839, 20.024], [10.123, 1.558, 19.783], [0.378, 4.124, 20.481], [1.473, 7.236, 23.974], [5.106, 1.736, 21.792], [8.547, 1.728, 21.85], [8.472, 5.871, 25.45], [10.223, 4.571, 25.079], [4.975, 1.987, 23.977], [4.975, 5.868, 25.446], [10.048, 5.679, 21.443], [1.489, 1.761, 21.775], [1.443, 2.5, 19.808], [8.58, 2.992, 20.099], [6.721, 9.82, 25.076], [6.726, 4.575, 25.077], [10.154, 0.633, 16.228], [6.857, 0.345, 21.397], [6.721, 8.348, 23.684], [1.151, 6.98, 21.718], [1.472, 1.986, 23.978], [3.318, 9.089, 19.932], [1.472, 8.676, 25.499], [8.471, 0.618, 25.453], [5.198, 8.31, 20.19], [10.233, 0.241, 21.389], [10.221, 9.822, 25.077], [3.224, 3.097, 23.692], [10.223, 3.098, 23.691], [8.47, 8.677, 25.496], [4.976, 3.428, 25.503], [6.632, 9.59, 12.581], [5.066, 9.756, 21.624], [6.914, 2.261, 16.131], [5.256, 8.334, 17.806], [4.969, 0.618, 25.449], [10.223, 8.347, 23.687], [3.223, 8.349, 23.687], [8.196, 7.705, 17.692], [8.472, 7.236, 23.972], [1.489, 8.183, 20.171], [6.683, 8.042, 15.167], [4.972, 7.236, 23.972], [3.224, 4.571, 25.079], [10.284, 9.188, 19.863], [1.474, 5.867, 25.447], [1.986, 3.81, 18.449], [6.54, 5.539, 21.374], [9.248, 4.082, 18.418], [6.034, 4.851, 14.955], [0.646, 5.207, 18.306], [6.813, 9.435, 19.845], [8.474, 3.428, 25.503], [8.457, 6.997, 21.851], [10.22, 5.819, 23.491], [5.087, 1.094, 17.923], [8.473, 1.985, 23.978], [1.545, 9.77, 21.624], [1.472, 3.425, 25.506], [3.215, 0.57, 23.492], [6.756, 6.815, 19.774], [3.223, 5.82, 23.492], [10.218, 0.569, 23.493], [3.298, 0.291, 21.408], [4.972, 8.676, 25.5], [6.72, 0.57, 23.492], [7.68, 3.309, 14.192], [1.716, 6.773, 18.827], [1.47, 0.617, 25.451], [6.724, 5.82, 23.489], [6.726, 3.098, 23.689], [3.221, 9.823, 25.077], [8.381, 4.424, 21.519], [3.373, 1.763, 19.949], [5.174, 7.085, 21.772], [8.215, 9.286, 13.858], [5.761, 2.744, 13.585], [2.181, 1.554, 15.198], [9.892, 8.62, 14.674], [9.1, 4.322, 15.121], [4.825, 4.944, 16.506], [9.591, 6.413, 19.549], [6.659, 7.908, 16.874], [6.102, 5.344, 10.426], [4.966, 4.35, 21.195], [6.92, 1.748, 19.882], [8.478, 8.238, 20.177], [8.568, 1.588, 13.848], [1.646, 1.083, 18.048], [4.846, 3.827, 17.809], [7.922, 5.573, 18.463], [3.829, 3.983, 15.174], [0.634, 5.334, 16.35], [8.252, 8.922, 10.84], [3.769, 6.209, 16.706], [0.144, 6.13, 13.867], [1.306, 0.546, 16.449], [8.526, 9.692, 21.664], [6.052, 0.814, 16.552], [7.168, 9.968, 16.8]]}, "structure_after_r2SCAN": {"cell_angstrom": [10.5, 10.5, 31.0], "elements": "O O O O O O O O O O Si O O Si O Si O Si Si Si O O Si O Si Si O O O O O O O O O Si Si Si Si O O O O Si Si Si Si O O O O O O Si O Si Si Si O Si Si O O O Si O O O O O O O Hf O O Hf O O O Hf Hf O Hf O Hf Hf Hf Hf O Hf O O Hf O O O Hf Hf Hf O O O O O O O O O O O O Hf Hf O Hf Hf O O O Hf O O Hf O O O O O Hf O O O O O O Hf O O Hf O O O O Hf O O O Sc O O O O Tc O Tc O O O Sc O O O Sc O O Sc O O Tc O Tc O", "tags": "0000001010011001100101110011100000010111111100110101001010111010101111111112112222111122112121221122222111122212112212111111212121221221221122221111111111111111111111111111", "positions_angstrom": [[5.554, 1.892, 6.47], [6.562, 4.452, 5.962], [10.26, 9.547, 7.907], [0.335, 1.472, 9.026], [4.855, 10.169, 7.834], [3.696, 0.195, 5.494], [10.053, 4.934, 10.598], [0.95, 10.071, 5.58], [8.962, 7.849, 12.589], [6.982, 8.707, 7.935], [5.445, 3.518, 6.764], [7.09, 5.909, 17.012], [4.524, 0.484, 11.636], [2.313, 3.588, 6.398], [0.058, 5.784, 8.173], [1.359, 8.396, 10.909], [4.602, 3.225, 10.856], [0.138, 5.9, 6.558], [1.889, 1.726, 8.63], [4.764, 4.819, 11.104], [4.656, 7.613, 8.74], [2.849, 8.545, 10.335], [0.345, 5.011, 14.866], [8.77, 10.421, 9.72], [2.177, 0.62, 5.954], [10.296, 10.442, 9.236], [7.95, 3.69, 9.838], [0.666, 9.737, 10.388], [9.683, 2.39, 11.396], [8.821, 9.131, 5.877], [3.919, 3.954, 6.306], [5.776, 3.847, 8.354], [0.394, 7.495, 6.209], [2.238, 0.575, 7.562], [6.264, 9.827, 5.694], [5.45, 9.624, 11.612], [7.304, 8.705, 6.322], [3.744, 1.885, 11.259], [10.13, 6.275, 9.668], [1.19, 3.787, 14.128], [8.896, 7.292, 9.854], [7.942, 4.324, 19.323], [3.656, 5.882, 10.552], [4.011, 7.444, 10.288], [7.601, 5.665, 6.404], [6.919, 4.729, 9.158], [9.744, 1.3, 12.58], [4.862, 8.075, 11.567], [7.612, 5.646, 8.026], [0.935, 7.027, 10.222], [9.173, 5.46, 5.958], [0.755, 1.296, 13.173], [2.057, 3.175, 7.945], [10.387, 9.056, 6.365], [3.008, 2.424, 12.631], [5.102, 0.3, 6.35], [5.212, 4.12, 13.934], [5.566, 8.991, 8.7], [8.289, 4.225, 12.476], [1.813, 2.365, 13.713], [8.996, 3.827, 11.069], [7.103, 7.134, 5.867], [5.254, 0.604, 15.369], [1.957, 2.213, 5.531], [10.391, 7.742, 13.4], [1.336, 4.87, 6.048], [6.13, 9.574, 10.104], [2.214, 9.513, 16.086], [4.721, 5.03, 12.734], [1.161, 8.279, 12.505], [2.781, 1.604, 9.994], [9.272, 10.32, 12.251], [6.284, 3.014, 19.943], [11.266, 1.738, 19.591], [1.704, 4.403, 20.197], [2.63, 7.363, 23.757], [6.222, 1.844, 21.609], [9.674, 1.832, 21.629], [9.63, 5.997, 25.233], [11.38, 4.698, 24.862], [6.132, 2.114, 23.76], [6.132, 5.994, 25.229], [11.198, 5.817, 21.221], [2.615, 1.888, 21.532], [2.568, 2.687, 19.538], [9.634, 3.042, 19.899], [7.878, 9.947, 24.859], [7.883, 4.701, 24.86], [10.724, 0.794, 16.739], [7.988, 0.442, 21.202], [7.878, 8.474, 23.467], [2.275, 7.13, 21.465], [2.629, 2.112, 23.761], [4.451, 9.222, 19.725], [2.629, 8.803, 25.282], [9.628, 0.745, 25.236], [6.322, 8.455, 20.017], [11.386, 0.381, 21.183], [11.378, 9.948, 24.86], [4.381, 3.224, 23.475], [11.38, 3.224, 23.474], [9.627, 8.804, 25.279], [6.133, 3.554, 25.286], [6.715, 9.612, 12.574], [6.187, 9.892, 21.423], [7.266, 2.411, 16.107], [6.174, 8.437, 17.671], [6.126, 0.745, 25.232], [11.38, 8.474, 23.47], [4.38, 8.475, 23.47], [8.989, 7.797, 17.126], [9.629, 7.362, 23.754], [2.626, 8.341, 19.939], [7.086, 7.839, 14.999], [6.129, 7.363, 23.755], [4.381, 4.698, 24.862], [11.413, 9.324, 19.632], [2.631, 5.993, 25.23], [2.919, 3.862, 17.961], [7.726, 5.699, 21.166], [10.325, 4.12, 18.284], [6.345, 4.957, 14.9], [1.639, 5.347, 18.094], [7.954, 9.547, 19.64], [9.631, 3.555, 25.286], [9.592, 7.112, 21.619], [11.377, 5.945, 23.274], [6.031, 0.777, 17.968], [9.63, 2.112, 23.762], [2.68, 9.898, 21.411], [2.629, 3.552, 25.289], [4.372, 0.696, 23.275], [7.882, 6.942, 19.488], [4.38, 5.947, 23.275], [11.376, 0.696, 23.276], [4.41, 0.451, 21.202], [6.129, 8.802, 25.283], [7.877, 0.696, 23.275], [7.981, 3.43, 14.213], [2.727, 6.921, 18.569], [2.627, 0.744, 25.234], [7.882, 5.946, 23.272], [7.883, 3.225, 23.472], [4.378, 9.95, 24.86], [9.563, 4.533, 21.265], [4.486, 2.004, 19.757], [6.346, 7.213, 21.554], [8.368, 9.468, 13.858], [6.042, 2.827, 13.612], [2.435, 1.683, 15.1], [10.04, 8.737, 14.624], [9.347, 4.476, 15.248], [5.31, 4.901, 16.53], [10.606, 6.51, 19.272], [7.348, 7.672, 16.664], [6.13, 5.395, 10.42], [6.154, 4.502, 21.129], [7.986, 1.843, 19.675], [9.609, 8.371, 19.983], [8.789, 1.676, 13.869], [2.751, 1.035, 17.897], [5.632, 3.891, 17.881], [8.997, 5.586, 18.215], [4.202, 4.079, 15.284], [1.065, 5.54, 16.212], [8.292, 8.913, 10.868], [4.535, 6.322, 16.902], [0.248, 6.212, 13.801], [1.873, 0.608, 16.455], [9.676, 9.81, 21.456], [6.57, 0.828, 16.381], [7.724, 10.039, 16.049]]}, "run_times": ["melt and quench of 2 cells with the learned potential PET-MAD, 64 runs (172 atoms): 2,296 to 7,483 s each on 4 vCPUs (AMD EPYC, Intel Xeon).", "r²SCAN relaxation, 128 runs (172 atoms): 174 to 1,281 s each on 16 vCPUs (AMD EPYC, Intel Xeon).", "HSE06 single point, 4 runs (172 atoms): 741 to 2,002 s each on 16 vCPUs (AMD EPYC, Intel Xeon)."]}